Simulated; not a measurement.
{"formula": "Cr2MnFeN", "space_group": "P4/mmm", "property": "magnetic moments under pressure", "method": {"name": "r²SCAN, from cells of slightly less and more volume with the shape and atoms relaxed, at 0 K", "program": "dft", "known_error": "In our tests of r²SCAN on three strongly magnetic metals, the net moment's fall with pressure was within 12% of the measured one in two of them, but three times too small in YFe₂, and in 29 crystals whose d ln m/d ln V was 1 or more, another meta-GGA found no magnetic order in half, and typically differed by a factor of two in the rest."}, "notes": ["r²SCAN can give V, Cr or Mn moments that are too large, or that the real metal lacks, and may then make it far too soft. In one test, on ten metals in which a third or more of the atoms were of those elements and had at least 1 μB, three bulk moduli were 24 to 43% below the measured ones, and the rest within 18%.", "The remaining notes are on the crystal's structure and ground state.", "r²SCAN can give a metal moments that are too large, or that the real one lacks, and can choose the wrong order.", "r²SCAN puts the magnetic metals Cr, Fe and Co too low in energy beside many of their compounds, so this crystal's energy above the hull may be too high."], "structure": {"cell": {"a": 3.871, "c": 3.862}, "sites": [["Cr", "2e", 0, 0.5, 0.5], ["Mn", "1a", 0, 0, 0], ["Fe", "1c", 0.5, 0.5, 0], ["N", "1d", 0.5, 0.5, 0.5]], "relaxed_in": "r²SCAN", "starting_structure": "a calculated one from the Alexandria database"}, "values": {"log_moment_slope_with_log_volume": 1.22, "hydrostatic_bulk_modulus_GPa": 139}, "ground_state": {"method": "r²SCAN", "program": "dft", "energy_above_hull_meV_per_atom": 163, "magnetic_order": "ferrimagnetic"}, "notes_on_the_results": {"notes": ["With 2% less and more volume (steps of 0.02 in ln V), and the shape and atoms relaxed, in the same magnetic order, the pressure changes by +2.90 and −2.64 GPa, which is a bulk modulus of 139 GPa. Each 1% of volume changes a by 0.30% and c by 0.40%.", "The integral of the spin density's size, which is 2.31 μB per atom, changes by −2.48% when squeezed and by +2.40% when stretched, so d ln m/d ln V is 1.22. The net moment changes by +0.010 and −0.026 μB per formula unit."]}, "run_times": {"this_property": ["r²SCAN relaxation in a fixed cell, 7 runs (5 atoms, 1,458 k-points, spin-polarised, 1 step): 7 to 13 s each on 16 vCPUs (Intel Xeon), summing to 71 s."]}}